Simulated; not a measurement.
{"formula": "NiRu3Al4", "space_group": "Pmmm", "property": "relaxed structure and formation energy", "method": {"name": "r²SCAN", "program": "dft", "known_error": "On alloys and other crystals with few anions or none in our tests, it missed measured formation enthalpies by 0.05 eV per atom and volumes by 1.5% on average. Its competing phases and elements may have used one too. Put on one zero, their energies agreed within 0.13 meV per atom in nine of ten, but about one magnetic run in fifty ended in another state."}, "notes": ["A learned potential took the relaxation's first steps, and DFT finished it. No distortion of lower symmetry was looked for, except any that an order of spins or orbitals brings, so the crystal may be unstable against one.", "The hull is built from a list of measured and predicted phases of these elements, in the same method. Most of those were relaxed by a learned potential and then loosely by DFT, which in a few left the potential's cell as it was.", "In our tests the cohesive energies of 22 transition metals missed by 0.4 eV per atom on average, and a compound carries its elements' errors in proportion.", "The states at the Fermi level are averaged over about 0.1 eV.", "A label such as Ru1 counts that element's sites, in the structure's order.", "The formation energy is relative to ferromagnetic fcc Ni, hcp Ru and fcc Al.", "Our list of phases has no other structure of this formula, so none was compared."], "structure": {"cell": {"a": 3.009, "b": 4.14, "c": 8.295}, "sites": [["Ni", "1a", 0, 0, 0], ["Ru", "1c", 0, 0, 0.5], ["Ru", "2r", 0, 0.5, 0.2397], ["Al", "1f", 0.5, 0.5, 0], ["Al", "1h", 0.5, 0.5, 0.5], ["Al", "2s", 0.5, 0, 0.25]], "relaxed_in": "r²SCAN", "before_relaxation": {"source": "a calculated one from the Alexandria database", "space_group": "Pmmm", "cell": {"a": 3.042, "b": 4.166, "c": 8.37}, "sites": [["Ni", "1a", 0, 0, 0], ["Ru", "1c", 0, 0, 0.5], ["Ru", "2r", 0, 0.5, 0.2395], ["Al", "1f", 0.5, 0.5, 0], ["Al", "1h", 0.5, 0.5, 0.5], ["Al", "2s", 0.5, 0, 0.2509]]}}, "values": {"formation_energy_eV_per_atom": -0.759, "energy_above_hull_meV_per_atom": 6, "cohesive_energy_eV_per_atom": 5.5, "band_gap_eV": 0.0, "states_at_fermi_level_per_eV_per_atom": 0.49, "unenhanced_sommerfeld_coefficient_mJ_per_K2_per_mol_of_atoms": 1.15, "density_g_per_cm3": 7.55, "volume_Å3_per_atom": 12.91, "magnetic_order": "none", "dimensions_of_bonding": 3, "is_polar": false, "nearest_neighbours_Å": {"Ru–Al": 2.49, "Ni–Al": 2.56}, "neighbours": {"Ni": "8 Al at 2.56 Å, 4 Ru at 2.87 Å and 2 Ni at 3.01 Å", "Ru1": "8 Al at 2.56 Å and 6 Ru (4 at 2.99 and 2 at 3.01 Å)", "Ru2": "8 Al (2 at 2.49, 4 at 2.56 and 2 at 2.63 Å), 2 Ni at 2.87 Å and 4 Ru (2 at 2.99 and 2 at 3.01 Å)", "Al1": "4 Ru at 2.49 Å, 4 Ni at 2.56 Å and 6 Al (4 at 2.93 and 2 at 3.01 Å)", "Al2": "8 Ru (4 at 2.56 and 4 at 2.63 Å) and 6 Al (4 at 2.93 and 2 at 3.01 Å)", "Al3": "6 Ru at 2.56 Å, 2 Ni at 2.56 Å and 6 Al (4 at 2.93 and 2 at 3.01 Å)"}, "lowest_mixture_of_other_formulas": [{"formula": "NiRu2Al3", "space_group": "Cmmm", "share_of_atoms": 0.75, "formation_energy_eV_per_atom": -0.782, "structure_is_from": "Alexandria"}, {"formula": "RuAl", "space_group": "Pm-3m", "share_of_atoms": 0.25, "formation_energy_eV_per_atom": -0.712, "structure_is_from": "the Materials Project"}], "energy_above_that_mixture_meV_per_atom": 6}, "notes_on_the_results": {"notes": ["The relaxed crystal is itself among the listed phases, one from Alexandria.", "No lower state came from starting with parallel spins."]}, "run_times": {"relaxation_and_ground_state": ["The learned potential PET-OMat, first guess at the structure, which DFT may not use (8 atoms): 8 s on 4 vCPUs (AMD EPYC).", "r²SCAN single point, 5 runs (8 atoms): from 8 s (288 k-points, light settings) to 24 s (840 k-points) on 4 vCPUs (Intel Xeon), summing to 80 s.", "r²SCAN relaxation (8 atoms, 378 k-points, 5 steps): 16 s on 4 vCPUs (Intel Xeon 6975P-C).", "r²SCAN single point with band energies (8 atoms, 420 k-points, bands at 366 k-points): 6 s on 16 vCPUs (AMD EPYC).", "Together these used 8.5 vCPU-minutes."]}}